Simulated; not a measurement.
{"formula": "NH4BAsO4F", "space_group": "Cc", "property": "lattice thermal conductivity", "of": {"temperature_K": 600}, "method": {"name": "the phonons' Boltzmann equation with three-phonon, four-phonon and isotope scattering, and wave-like tunnelling between branches, on forces from r²SCAN+rVV10", "program": "The DFT code, phono3py 4.13 and FourPhonon 1.3, with our own scripts for the force constants", "known_error": "In our tests near 300 K, some in PBEsol, crystals that were too anharmonic for this method or had imaginary modes came out at 0.3 to 4 times the measured value."}, "notes": ["An element's sites are numbered in the order in which the structure lists them.", "Wavevectors q are in the reciprocal axes of the conventional cell.", "The remaining notes are on the crystal's structure and ground state.", "The gap in r²SCAN+rVV10 is typically 20 to 30% too narrow, by our tests."], "caution": "Some of these results are doubtful; see the notes after them.", "structure": {"cell": {"a": 4.404, "b": 8.079, "c": 12.468, "beta": 90.15}, "sites": [["N", "4a", 0, 0.1487, 0], ["H", "4a", 0.0365, 0.1545, 0.0807], ["H", "4a", 0.1773, 0.0856, -0.0357], ["H", "4a", 0.302, 0.4137, 0.4836], ["H", "4a", 0.487, 0.2334, 0.468], ["B", "4a", 0.1101, 0.16, 0.6948], ["As", "4a", 0.103, 0.4826, 0.7777], ["O", "4a", 0.2764, 0.3104, 0.7271], ["O", "4a", 0.3341, 0.0264, 0.6831], ["O", "4a", 0.3821, 0.3714, 0.2774], ["O", "4a", 0.4837, 0.0305, 0.4025], ["F", "4a", 0.4752, 0.3223, 0.0936]], "relaxed_in": "r²SCAN+rVV10", "starting_structure": "a measured one from the Crystallography Open Database"}, "values": {"conductivity_W_per_m_K": null}, "ground_state": {"method": "r²SCAN+rVV10", "program": "dft", "energy_above_hull_meV_per_atom": 20, "magnetic_order": "none"}, "notes_on_the_results": {"notes": ["The conductivity isn't settled, since the calculation gives its phonons a mean width of 27.4% of their frequencies, counting none as over 100%, which is too wide for the method, whose limit is 8%. That width may be the method's error, since the crystal has stiff bonds, with phonons up to 3498 cm⁻¹, and where such bonds swing, as in a molecular ion, this method can overstate four-phonon scattering. Without four-phonon scattering, whose calculated rates are unsure once they are so high, the mean width would be 4.0%. The fitted force constants give no imaginary phonon.", "Much of the heat would pass by tunnelling between modes, which this method overestimates in a crystal of weakly bound layers, chains or molecules. The solution itself came to 2.15 W/(m K), as a mean over directions. That and the figures below may be far off, and count as no values. In our tests, crystals that were too anharmonic mostly came out at 0.4 to 0.9 times their measured conductivities, but CuI at 4 times. The force constants were fitted to the forces in 142 randomly displaced supercells, with Born charges found by perturbation theory with r²SCAN.", "By direction, the solution came to 2.30 W/(m K) along a, 2.45 along b and 1.71 along c. The lowest isn't settled, since much of it is tunnelling between modes, which this method overestimates across weakly bound layers or chains.", "The heat capacity is 3.17 MJ/(m³ K). In displacements as large as classical thermal motion's, the cubic forces are 21% of the harmonic ones. The strongest bonds set that figure, which says little of a loosely held atom. Over all the modes, most of which carry little heat, the phonons' widths are on average 27.4% of their frequencies, and would be 4.0% without four-phonon scattering. Four-phonon collisions make 43% of the scattering of those that carry the heat.", "Half of the heat is carried by phonons below 67 cm⁻¹, and nine tenths below 548, in a spectrum that reaches 3498 and whose widest gap runs from 1743 to 3176. Half is carried by free paths of over 3.1 nm, in modes that hold 1.0% of the heat capacity. Half is carried by phonons that are faster than 2.6 km/s, and half by those that live longer than 1.2 ps. These medians follow whichever modes still carry the heat, so more scattering can raise them.", "By frequency, in steps of 100 cm⁻¹ from zero, the shares of the heat are 73, 13, 2, 1, 0, 3, 0, 1, 1 and 3%, with 3% above 1000. By branch, counted from the lowest at each wavevector, the first 6 carry 12, 19, 22, 8, 12 and 6%, and the other 66 together 21%.", "These are the 8 modes with the largest shares of the heat on this mesh of 270 wavevectors, each with its number of equivalent wavevectors, its frequency, speed and lifetime, and their joint share: branch 3 at q = (0, 1/5, 0), ×2, 50 cm⁻¹, 5.7 km/s, 4.8 ps, 5.7%; branch 3 at q = (1/9, 0, 0), ×2, 40 cm⁻¹, 4.5 km/s, 6.3 ps, 4.8%; branch 2 at q = (0, 1/5, 0), ×2, 29 cm⁻¹, 3.4 km/s, 9.7 ps, 4.1%; branch 3 at q = (0, 0, 1/3), ×2, 38 cm⁻¹, 4.0 km/s, 3.5 ps, 2.5%; branch 1 at q = (0, 1/5, 1/3), ×4, 35 cm⁻¹, 2.6 km/s, 5.2 ps, 2.4%; branch 2 at q = (1/9, 0, 0), ×2, 29 cm⁻¹, 3.4 km/s, 5.0 ps, 2.2%; branch 2 at q = (0, 1/5, 1/3), ×4, 37 cm⁻¹, 3.1 km/s, 3.4 ps, 2.2%; branch 5 at q = (0, 1/5, 1/3), ×4, 61 cm⁻¹, 4.6 km/s, 1.2 ps, 1.7%. The modes nearest Γ also stand for the longer waves that the mesh misses, so their shares, and those of the lowest frequencies, depend on the mesh. The four-phonon rates are sampled at random, so the lifetime and share of a mode that is scattered mostly that way can be far off.", "It would be 33% higher without four-phonon scattering, the same with one isotope of each element, and the same by relaxation times, which treat every collision as resisting the flow. Tunnelling between modes gives 69% of it, or 1.5 W/(m K), which is left out of the shares of the heat above. Our own correction for the longest sound waves, which phono3py's mesh samples poorly, gives 5% of the conductivity. In grains of 100 nm, whose walls scatter every phonon, it is 2.10 W/(m K), or 98% as much. That includes 1.5 W/(m K) of tunnelling, which was calculated again with the walls' scattering added to the modes' widths. Of the heat in those grains, tunnelling aside, half is carried below 72 cm⁻¹ and nine tenths below 556, and the lowest three branches carry 50%. Tunnelling isn't calculated again for the mean values without four-phonon scattering and with one isotope of each element, but is held at 1.5 W/(m K).", "By the fitted force constants, the lowest optical mode at Γ is 53 cm⁻¹, moving the atoms mostly along a, with 45% of its kinetic energy on As and 40% on O (12% on O3 and 12% on O2); and the lowest mode of the waves that double the cell, at q = (0, 0, 1/2), is 34 cm⁻¹, with 43% of its kinetic energy on As and 36% on O (10% on O3 and 10% on O2). Under 40 cm⁻¹ the fit can be off by tens of cm⁻¹, and can hide a weak instability. A mode can be low because its atoms are heavy, so these shares needn't show which atom is held most loosely.", "At 600 K its phonons are strongly damped. Heat then also shifts their frequencies, which is left out, and can change the value by a third or more. The widths and the four-phonon share may be too high, and the conductivity too low, since the crystal has stiff bonds, with phonons up to 3498 cm⁻¹, and where such bonds swing, as in a molecular ion, this method can overstate four-phonon scattering. Hydrogen's zero-point motion is large, and its effect on the force constants is left out. In our test, r²SCAN gave LiH 1.5 times its measured conductivity, and NaH 3 times a pressed pellet's.", "A separate calculation of its harmonic spectrum, by frozen waves, found no imaginary mode at its own wavevectors."]}, "run_times": {"this_property": ["Drawing of randomly displaced supercells: 5 s on 4 vCPUs (AMD EPYC).", "r²SCAN+rVV10 single point, 114 runs: from 5 s (120 atoms, 2 k-points) to 15 s (96 atoms, 6 k-points) on 16 vCPUs, summing to 16 min.", "r²SCAN+rVV10 single point, 32 runs (72 atoms, 3 k-points): 15 to 26 s each on 4 vCPUs, summing to 10 min.", "r²SCAN DFPT permittivity and Born charges with their ground state (24 atoms, 50 k-points, further k-points of its own for the field's response): 15 s on 16 vCPUs (AMD EPYC).", "phono3py and FourPhonon, phonon Boltzmann transport with three-phonon scattering and randomly sampled four-phonon processes, after a fit of force constants to given forces (24 atoms, 270 three-phonon q-points): 15 min on 16 vCPUs (AMD EPYC).", "Together these used 9.1 vCPU-hours."]}}